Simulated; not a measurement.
{"formula": "NaCaPuCl6", "space_group": "P-31c", "property": "magnetic ordering temperature, exchange couplings and magnons", "method": {"name": "r²SCAN+U (U = 1 eV on Pu) fit to collinear orders' energies, with a classical Monte Carlo", "program": "The DFT code and UppASD 6.0.2", "known_error": "Our tests had too few crystals with such spins to give its error."}, "notes": ["These values belong to the calculated collinear order, which may well not be the real one, and another order would have others.", "The couplings are from the energies of collinear orders, with the relaxed crystal held. 9 runs were made, in cells of up to 36 atoms. The k-meshes have 8 to 32 points. The order's distortion, which is averaged out of the structure, is left out of these runs too. It lowers the calculated order, so the model can understate that order's stability and its ordering temperature.", "The remaining notes are on the crystal's structure and ground state.", "With spin–orbit coupling a gap in r²SCAN+U is usually too narrow, so it needn't be nearer the real one than the gap without.", "r²SCAN+U can choose the wrong magnetic order, or give one to a crystal that really has none."], "caution": "Some of these results are doubtful; see the notes after them.", "structure": {"cell": {"a": 7.044, "c": 12.087}, "sites": [["Na", "2b", 0, 0, 0], ["Ca", "2c", "1/3", "2/3", 0.25], ["Pu", "2d", "2/3", "1/3", 0.25], ["Cl", "12i", -0.0002, 0.3452, 0.628]], "relaxed_in": "r²SCAN+U (U = 1 eV on Pu)", "starting_structure": "a calculated one from the Alexandria database"}, "values": {"curie_temperature_K": null}, "ground_state": {"method": "r²SCAN+U", "program": "dft", "energy_above_hull_meV_per_atom": 22, "magnetic_order": "ferromagnetic", "kind_of_order_is_decided_in_this_method": false}, "notes_on_the_results": {"notes": ["The fit is too poor for any of the figures below to be given as a value. Such a misfit comes from couplings of more than two spins, from orbitals that are filled differently in different orders, or from longer couplings than could be fitted.", "They are fitted to E = −Σ J e·e over pairs of unit vectors, so a positive J favours parallel spins. There are 2 couplings, out to 7.3 Å, which take in those of longer bonds. Of the couplings, 1 is too small to tell from none, and taken as none. The fit misses the energies by 0.00 meV per spin, where those energies span 0.01 meV per spin. The spins are Pu 5.0 μB, by the orders' net moments. Spin–orbit coupling is left out, and the functional describes the f moments of Pu badly, so what follows may be far from the truth.", "No coupling reaches 0.01 meV, so its spins are as good as free, and there are no values.", "The remaining notes are on the crystal's structure and ground state.", "The ground state's moments on plutonium are the spins alone, without the orbital moments that spin–orbit coupling brings. The real moments on plutonium, and their order, may be quite different, or they may vanish.", "The magnetic order is undecided, since the lowest states are too close to rank with confidence. The spins lie 7.0 Å or more apart and hardly couple, so they would be paramagnetic at all but the lowest temperatures.", "An order of the f orbitals strains the crystal by up to 0.5%, which is averaged out in the structure that is given."]}, "run_times": {"this_property": ["r²SCAN+U single point, 2 runs (18 atoms, 32 k-points, spin-polarised): 3.6 to 4.9 min each on 4 vCPUs (Intel Xeon).", "r²SCAN+U single point, 7 runs (36 atoms, spin-polarised): from 64 s (8 k-points) to 2.9 min (12 k-points) on 16 vCPUs, summing to 14 min.", "Together these used 4.2 vCPU-hours."]}}